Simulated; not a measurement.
{"formula": "PbHfO3", "space_group": "Pbam", "property": "the electronic and static permittivities, Born charges and optical vibrations at Γ", "method": {"name": "the dielectric response, starting from the crystal as relaxed in HSE06", "program": "our DFT code", "run_in": "HSE06", "by_quantity": ["birefringence: HSE06, of the electrons alone, at long wavelengths; in size", "refractive index: HSE06, of the electrons alone, at long wavelengths"], "in_general": "Perturbation theory gives the electronic permittivity and, except in most magnets, the Born charges. Where it can't take the ground state's functional, another stands in. Harmonic vibrations give the ions' part. Against measurements, r²SCAN's electronic permittivity was typically 5% off (HSE06's 2%), at worst 31% high or 66% low, and the top frequency 3%. Across 120 crystals, r²SCAN's static permittivity was typically 4% off below 20, and 21% above. Our DFT code gives the electrons' response and force constants. A repeat uses VASP. Our own scripts take slopes where runs give only forces or Berry phases, impose symmetry and sum rules, find the modes, and apply Gonze and Lee's formulas.", "caveats": ["Our DFT code calculated the response to a field and the vibrations at Γ by perturbation theory in HSE06, for the relaxed crystal. The force constants come from a coarser k-mesh than usual, and are corrected by the change that r²SCAN shows between the two. The field's k-mesh was a little too coarse. So the response is corrected by two thirds of the change that r²SCAN shows from that mesh to a converged one, since HSE06's electronic permittivity changed by about that share in our tests."]}, "structure": {"cell": {"a": 5.885, "b": 11.737, "c": 8.194}, "sites": [["Pb", "4g", 0.2007, 0.1318, 0], ["Pb", "4h", 0.1933, 0.1256, 0.5], ["Hf", "8i", 0.2403, 0.3767, 0.2504], ["O", "4e", 0, 0, 0.2918], ["O", "4f", 0, 0.5, 0.2667], ["O", "4g", 0.2032, 0.8993, 0], ["O", "4h", 0.2257, 0.8475, 0.5], ["O", "8i", 0.0298, 0.2389, 0.2237]], "relaxed_in": "HSE06", "starting_structure": "a measured one from the Crystallography Open Database"}, "values": {"electronic_permittivity": 5.15, "static_permittivity": 100.1, "refractive_index": 2.27, "birefringence": 0.037, "lowest_optical_vibration_at_Γ_in_cm⁻¹": 27, "highest_vibration_at_Γ_without_the_longitudinal_shift_in_cm⁻¹": 805, "highest_vibration_at_Γ_with_the_longitudinal_shift_in_cm⁻¹": 805}, "notes_on_the_results": {"notes": ["Our DFT code calculated the response to a field and the vibrations at Γ by perturbation theory in HSE06, for the relaxed crystal. The force constants come from a coarser k-mesh than usual, and are corrected by the change that r²SCAN shows between the two. The field's k-mesh was a little too coarse. So the response is corrected by two thirds of the change that r²SCAN shows from that mesh to a converged one, since HSE06's electronic permittivity changed by about that share in our tests. Uncorrected, its mean is 5.00.", "Electronic permittivity ε∞, with the ions held: 5.06 along a, 5.22 along b and 5.18 along c, with a mean of 5.15. Well below the gap and above the vibrations, the mean gives a refractive index of 2.270, and the birefringence is 0.037.", "Born charges in e, as means over directions, with their range over an element's sites: Pb +3.40 to +3.50, Hf +5.53, O −3.06 to −2.97.", "Static permittivity, with the ions free and the cell held: 41.0 along a, 143 along b and 117 along c, with a mean of 100. Of the 95.0 that the ions add to the mean, 29.8 comes from the vibration at 53 cm⁻¹ (kinetic energy 47% Pb, 31% O and 23% Hf), 22.2 from that at 39 cm⁻¹ (79% Pb and 13% O) and 10.6 from that at 52 cm⁻¹ (74% Pb, 14% Hf and 12% O). The lowest vibration that adds 0.1 or more is at 35 cm⁻¹ (75% Pb and 24% O), and adds 0.73. The polar vibrations' mean frequency, weighted by what each adds and taken over inverse squares, is 55 cm⁻¹.", "Optical vibrations at Γ, without the longitudinal shift, run from 27 to 805 cm⁻¹, and number 117. The lowest one's kinetic energy is 86% Pb, and the highest one's 100% O. With the field that a long polar wave brings, the polar vibrations reach 781 cm⁻¹ at most, so the highest frequency is still the 805 of one that isn't polar."]}, "run_times": {"this_calculation": ["Our DFT code, HSE06 DFPT Γ-point phonons with their ground state (40 atoms, 8 k-points): 2.8 h on 32 vCPUs (Intel Xeon).", "Our DFT code, r²SCAN DFPT Γ-point phonons with their ground state, 2 runs (40 atoms): 10 min (8 k-points) and 39 min (16 k-points) on 16 vCPUs.", "Our DFT code, HSE06 single point (40 atoms, 4 k-points): 79 s on 16 vCPUs (AMD EPYC).", "Our DFT code, HSE06 DFPT permittivity and Born charges with their ground state (40 atoms, 4 k-points): 30 min on 16 vCPUs (Intel Xeon).", "Our DFT code, r²SCAN DFPT permittivity and Born charges with their ground state, 2 runs (40 atoms): 2.3 min (4 k-points) and 30 min (16 k-points, 256-point k-mesh for the field's response in a reduced basis) on 16 vCPUs (AMD EPYC).", "Together these used 119 vCPU-hours."]}}